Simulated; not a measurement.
{"formula": "BaMgSiS4", "space_group": "P2_1/m", "property": "infrared spectrum", "method": {"name": "r²SCAN, from the harmonic vibrations at Γ and the Born charges", "program": "dft", "known_error": "In our tests of r²SCAN on 200 measured infrared and Raman lines of 41 crystals, half of the frequencies were within 1.6% and nine in ten within 7%, soft ones worst, but no intensity was compared with a measurement."}, "notes": ["By symmetry, the optical modes are 13Ag + 8Bg, seen in Raman spectra alone; and 7Au + 11Bu, seen in infrared spectra alone.", "Only a few kinds of bond are examined in naming a mode's motion, so it may also stretch others.", "The lines are at their harmonic, transverse frequencies. Stability away from Γ wasn't calculated. Intensities are areas, averaged over directions and for a mole of the formula as it's written. A relative one has the largest as 100, and is null where symmetry forbids the line. Brackets give the direction of the field that is absorbed. Only the main shares of the kinetic energy are given.", "The remaining notes are on the crystal's structure and ground state.", "The gap in r²SCAN is typically 20 to 30% too narrow, by our tests."], "structure": {"cell": {"a": 6.072, "b": 6.831, "c": 8.38, "beta": 106.27}, "sites": [["Ba", "2e", 0.2471, 0.25, 0.067], ["Mg", "2e", 0.1663, 0.25, 0.5163], ["Si", "2e", 0.7777, 0.25, 0.684], ["S", "2e", 0.5357, 0.25, 0.4515], ["S", "2e", 0.6594, 0.25, 0.8971], ["S", "4f", 0.0191, 0.0123, 0.7105]], "relaxed_in": "r²SCAN", "starting_structure": "a calculated one from the Alexandria database"}, "values": {"infrared_active_lines": 18, "strongest_line_cm-1": 575, "its_intensity_km_per_mol": 671, "total_intensity_km_per_mol": 2986, "highest_polar_longitudinal_frequency_cm-1": 614, "lines": [{"frequency_cm-1": 50, "symmetry": "Au (∥ b)", "relative_intensity": 16, "raman_active": false, "kinetic_energy": "S 74%, Ba 23%"}, {"frequency_cm-1": 68, "symmetry": "Ag", "relative_intensity": null, "raman_active": true, "kinetic_energy": "Ba 82%"}, {"frequency_cm-1": 70, "symmetry": "Bg", "relative_intensity": null, "raman_active": true, "kinetic_energy": "Ba 95%"}, {"frequency_cm-1": 71, "symmetry": "Bu (⊥ b)", "relative_intensity": 2, "raman_active": false, "kinetic_energy": "S 38%, Ba 37%, Mg 21%"}, {"frequency_cm-1": 77, "symmetry": "Au (∥ b)", "relative_intensity": 0, "raman_active": false, "kinetic_energy": "S 38%, Ba 34%, Mg 24%"}, {"frequency_cm-1": 79, "symmetry": "Ag", "relative_intensity": null, "raman_active": true, "kinetic_energy": "Ba 97%"}, {"frequency_cm-1": 95, "symmetry": "Bg", "relative_intensity": null, "raman_active": true, "kinetic_energy": "S 78%, Si 19%", "motion": "shifts SiS₄ groups"}, {"frequency_cm-1": 96, "symmetry": "Ag", "relative_intensity": null, "raman_active": true, "kinetic_energy": "S 65%, Mg 17%"}, {"frequency_cm-1": 100, "symmetry": "Au (∥ b)", "relative_intensity": 6, "raman_active": false, "kinetic_energy": "S 90%", "motion": "turns SiS₄ groups"}, {"frequency_cm-1": 104, "symmetry": "Bu (⊥ b)", "relative_intensity": 28, "raman_active": false, "kinetic_energy": "S 61%, Ba 32%"}, {"frequency_cm-1": 118, "symmetry": "Ag", "relative_intensity": null, "raman_active": true, "kinetic_energy": "S 70%, Si 17%", "motion": "shifts SiS₄ groups"}, {"frequency_cm-1": 123, "symmetry": "Bu (⊥ b)", "relative_intensity": 22, "raman_active": false, "kinetic_energy": "S 45%, Ba 44%"}, {"frequency_cm-1": 130, "symmetry": "Bg", "relative_intensity": null, "raman_active": true, "kinetic_energy": "S 93%", "motion": "turns SiS₄ groups"}, {"frequency_cm-1": 151, "symmetry": "Ag", "relative_intensity": null, "raman_active": true, "kinetic_energy": "Mg 77%, S 20%"}, {"frequency_cm-1": 159, "symmetry": "Bg", "relative_intensity": null, "raman_active": true, "kinetic_energy": "Mg 55%, S 43%"}, {"frequency_cm-1": 168, "symmetry": "Bg", "relative_intensity": null, "raman_active": true, "kinetic_energy": "S 77%, Mg 17%", "motion": "turns SiS₄ groups"}, {"frequency_cm-1": 172, "symmetry": "Au (∥ b)", "relative_intensity": 5, "raman_active": false, "kinetic_energy": "S 81%, Mg 15%", "motion": "bends SiS₄ groups"}, {"frequency_cm-1": 185, "symmetry": "Ag", "relative_intensity": null, "raman_active": true, "kinetic_energy": "S 72%, Si 21%"}, {"frequency_cm-1": 197, "symmetry": "Au (∥ b)", "relative_intensity": 29, "raman_active": false, "kinetic_energy": "S 55%, Mg 40%", "motion": "stretches Mg–S"}, {"frequency_cm-1": 204, "symmetry": "Ag", "relative_intensity": null, "raman_active": true, "kinetic_energy": "S 84%", "motion": "bends SiS₄ groups"}, {"frequency_cm-1": 210, "symmetry": "Bu (⊥ b)", "relative_intensity": 14, "raman_active": false, "kinetic_energy": "Mg 55%, S 33%", "motion": "stretches Mg–S"}, {"frequency_cm-1": 217, "symmetry": "Bu (⊥ b)", "relative_intensity": 5, "raman_active": false, "kinetic_energy": "S 87%", "motion": "bends SiS₄ groups"}, {"frequency_cm-1": 227, "symmetry": "Bg", "relative_intensity": null, "raman_active": true, "kinetic_energy": "S 92%", "motion": "bends SiS₄ groups"}, {"frequency_cm-1": 229, "symmetry": "Au (∥ b)", "relative_intensity": 13, "raman_active": false, "kinetic_energy": "S 84%", "motion": "bends SiS₄ groups"}, {"frequency_cm-1": 255, "symmetry": "Bg", "relative_intensity": null, "raman_active": true, "kinetic_energy": "S 78%, Mg 21%", "motion": "bends SiS₄ groups"}, {"frequency_cm-1": 258, "symmetry": "Bu (⊥ b)", "relative_intensity": 7, "raman_active": false, "kinetic_energy": "S 64%, Mg 21%", "motion": "bends SiS₄ groups"}, {"frequency_cm-1": 272, "symmetry": "Ag", "relative_intensity": null, "raman_active": true, "kinetic_energy": "S 82%", "motion": "bends SiS₄ groups"}, {"frequency_cm-1": 291, "symmetry": "Ag", "relative_intensity": null, "raman_active": true, "kinetic_energy": "S 78%", "motion": "bends SiS₄ groups"}, {"frequency_cm-1": 299, "symmetry": "Bu (⊥ b)", "relative_intensity": 22, "raman_active": false, "kinetic_energy": "S 78%", "motion": "bends SiS₄ groups"}, {"frequency_cm-1": 332, "symmetry": "Ag", "relative_intensity": null, "raman_active": true, "kinetic_energy": "Mg 50%, S 48%", "motion": "stretches Mg–S"}, {"frequency_cm-1": 333, "symmetry": "Bu (⊥ b)", "relative_intensity": 54, "raman_active": false, "kinetic_energy": "Mg 54%, S 45%", "motion": "stretches Mg–S"}, {"frequency_cm-1": 408, "symmetry": "Ag", "relative_intensity": null, "raman_active": true, "kinetic_energy": "S 98%", "motion": "stretches Si–S symmetrically"}, {"frequency_cm-1": 409, "symmetry": "Bu (⊥ b)", "relative_intensity": 3, "raman_active": false, "kinetic_energy": "S 98%", "motion": "stretches Si–S symmetrically"}, {"frequency_cm-1": 464, "symmetry": "Au (∥ b)", "relative_intensity": 66, "raman_active": false, "kinetic_energy": "Si 62%, S 38%", "motion": "stretches Si–S antisymmetrically"}, {"frequency_cm-1": 472, "symmetry": "Bg", "relative_intensity": null, "raman_active": true, "kinetic_energy": "Si 61%, S 36%", "motion": "stretches Si–S antisymmetrically"}, {"frequency_cm-1": 526, "symmetry": "Ag", "relative_intensity": null, "raman_active": true, "kinetic_energy": "Si 65%, S 33%", "motion": "stretches Si–S antisymmetrically"}, {"frequency_cm-1": 537, "symmetry": "Bu (⊥ b)", "relative_intensity": 54, "raman_active": false, "kinetic_energy": "Si 62%, S 36%", "motion": "stretches Si–S antisymmetrically"}, {"frequency_cm-1": 575, "symmetry": "Ag", "relative_intensity": null, "raman_active": true, "kinetic_energy": "Si 66%, S 34%", "motion": "stretches Si–S antisymmetrically"}, {"frequency_cm-1": 575, "symmetry": "Bu (⊥ b)", "relative_intensity": 100, "raman_active": false, "kinetic_energy": "Si 65%, S 34%", "motion": "stretches Si–S antisymmetrically"}]}, "ground_state": {"method": "r²SCAN", "program": "dft", "energy_above_hull_meV_per_atom": 78, "magnetic_order": "none"}, "notes_on_the_results": {"notes": ["The Born charges, as means over directions and each element's atoms, are 2.84 for Ba, 2.25 for Mg, 2.60 for Si and −1.92 for S. A line's dipole needn't follow from the mean Born charges, since their principal values run from 1.76 to 2.66 for Mg and from −3.02 to −1.11 for S."]}, "run_times": {"this_property": ["r²SCAN DFPT Γ-point phonons, permittivity and Born charges with their ground state (14 atoms, 30 k-points, further k-points of its own for the field's response): 48 s on 16 vCPUs (Intel Xeon).", "r²SCAN DFPT Γ-point phonons with their ground state (14 atoms, 120 k-points): 71 s on 16 vCPUs (Intel Xeon).", "Together these used 32 vCPU-minutes."]}}